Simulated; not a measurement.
{"formula": "YAu2Al", "space_group": "R-3m", "property": "relaxed structure and formation energy", "method": {"name": "r²SCAN", "program": "our DFT code", "known_error": "On alloys and other crystals with few anions or none in our tests, it missed measured formation enthalpies by 0.05 eV per atom and volumes by 1.5% on average. Its competing phases and elements may have used any of our builds. Put on one zero, their energies agreed within 0.13 meV per atom in nine of ten, but about one magnetic run in fifty ended in another state."}, "notes": ["A learned potential took the relaxation's first steps, and DFT finished it. No distortion of lower symmetry was looked for, except any that an order of spins or orbitals brings, so the crystal may be unstable against one.", "The values with spin–orbit coupling rest on a further run, with no atom moved. All the others leave it out. In our tests on six compounds, our DFT code and VASP differed by 0.01 eV per atom on average in the coupling's effect on the formation energy.", "The hull is built from a list of measured and predicted phases of these elements, in the same method. Most of those were relaxed by a learned potential and then loosely by DFT, which in a few left the potential's cell as it was.", "In our tests the cohesive energies of 22 transition metals missed by 0.4 eV per atom on average, and a compound carries its elements' errors in proportion.", "The states at the Fermi level are averaged over about 0.1 eV.", "The formation energy is relative to hcp Y (ferromagnetic in r²SCAN, unlike the real metal; the moments lower that metal by about 40 meV per Y atom), fcc Au and fcc Al."], "structure": {"cell": {"a": 4.484, "c": 13.951}, "sites": [["Y", "3a", 0, 0, 0], ["Au", "6c", 0, 0, 0.2197], ["Al", "3b", 0, 0, 0.5]], "relaxed_in": "r²SCAN", "before_relaxation": {"source": "a calculated one from the Alexandria database", "space_group": "R-3m", "cell": {"a": 4.618, "c": 13.198}, "sites": [["Y", "3a", 0, 0, 0], ["Au", "6c", 0, 0, 0.2276], ["Al", "3b", 0, 0, 0.5]]}}, "values": {"formation_energy_eV_per_atom": -0.765, "energy_above_hull_meV_per_atom": 71, "cohesive_energy_eV_per_atom": 4.4, "band_gap_eV": 0.0, "states_at_fermi_level_per_eV_per_atom": 0.44, "unenhanced_sommerfeld_coefficient_mJ_per_K2_per_mol_of_atoms": 1.03, "density_g_per_cm3": 10.46, "volume_Å3_per_atom": 20.24, "magnetic_order": "none", "formation_energy_with_spin_orbit_eV_per_atom": -0.794, "band_gap_with_spin_orbit_eV": 0.0, "states_at_fermi_level_with_spin_orbit_per_eV_per_atom": 0.44, "dimensions_of_bonding": 3, "is_polar": false, "nearest_neighbours_Å": {"Au–Al": 2.69, "Y–Au": 3.04}, "neighbours": {"Y": "8 Au (6 at 3.04 and 2 at 3.07 Å) and 6 Al at 3.48 Å", "Au": "3 Al at 2.69 Å, 3 Au at 2.98 Å and 4 Y (3 at 3.04 and 1 at 3.07 Å)", "Al": "6 Au at 2.69 Å and 6 Y at 3.48 Å"}, "lowest_mixture_of_other_formulas": [{"formula": "YAu2Al2", "space_group": "P4/nmm", "share_of_atoms": 0.625, "formation_energy_eV_per_atom": -0.786, "structure_is_by_analogy": true}, {"formula": "YAu2", "space_group": "I4/mmm", "share_of_atoms": 0.375, "formation_energy_eV_per_atom": -0.919, "structure_is_from": "the Materials Project"}], "energy_above_that_mixture_meV_per_atom": 71}, "notes_on_the_results": {"notes": ["Another structure of this formula, one from Alexandria in space group P6_3/mmc, lies 55 meV per atom below the crystal. That structure has a formation energy of −0.820 eV per atom and 20.1 Å³ per atom, and is listed with 8 atoms in its primitive cell. On its own mesh of k-points, that structure's gap is zero in r²SCAN.", "No lower state came from starting with parallel or opposed spins."]}, "run_times": {"relaxation_and_ground_state": ["The learned potential PET-MAD, first guess at the structure, which DFT may not use (4 atoms): 14 s on 4 vCPUs (AMD EPYC).", "Our DFT code, r²SCAN single point, 8 runs: from 7 s (4 atoms, 448 k-points, light settings) to 39 s (8 atoms, 224 k-points, spin-polarised, light settings) on 4 vCPUs (Intel Xeon), summing to 1.9 min.", "Our DFT code, r²SCAN single point (8 atoms, 256 k-points, spin-polarised, light settings): 13 s on 16 vCPUs (Intel Xeon).", "Our DFT code, r²SCAN relaxation (4 atoms, 675 k-points, 7 steps): 20 s on 4 vCPUs (Intel Xeon).", "Our DFT code, r²SCAN relaxation (4 atoms, 2,700 k-points, 6 steps): 17 s on 16 vCPUs (Intel Xeon).", "Our DFT code, r²SCAN single point with band energies (4 atoms, 675 k-points, bands at 292 k-points): 24 s on 4 vCPUs (Intel Xeon).", "Our DFT code, r²SCAN single point with density of states (4 atoms, 2,000 k-points): 22 s on 4 vCPUs (Intel Xeon).", "Our DFT code, r²SCAN+SOC single point with density of states (4 atoms, 2,000 k-points): 15 s on 16 vCPUs (Intel Xeon).", "Together these used 25 vCPU-minutes."]}}